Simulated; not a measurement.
{"formula": "HgIn2S4", "space_group": "Fd-3m", "property": "relaxed structure and ground state", "method": {"name": "MS2", "program": "VASP 6.6.1", "in_general": "The crystal is relaxed with density functional theory in VASP, a plane-wave PAW code, using MS2, a meta-GGA functional, with spin. DFT starts from a learned potential's guess (PET-MAD or PET-OMat) where that lies near the starting structure, and from the starting structure too where the guess goes far. A few collinear magnetic orders are tried wherever a moment survives, and the relaxation keeps the starting symmetry unless such an order lowers it. All this is at 0 K, for perfectly ordered crystals, without zero-point energy, spin–orbit coupling, a Hubbard U or long-range dispersion forces. VASP gives the energies, forces and stresses, and our own optimiser moves the atoms and the cell, with the stress corrected for the finite cutoff. In our tests, runs on one structure settled in states up to 0.17 eV per atom apart, and volumes were up to 8% too small."}, "structure": {"origin_choice": 2, "cell": {"a": 10.93}, "sites": [["Hg", "8a", 0.125, 0.125, 0.125], ["In", "16d", 0.5, 0.5, 0.5], ["S", "32e", 0.2602, 0.2602, 0.2602]], "relaxed_in": "MS2", "starting_structure": "a measured one from the Crystallography Open Database", "before_relaxation": {"space_group": "Fd-3m", "origin_choice": 2, "cell": {"a": 10.812}, "sites": [["Hg", "8a", 0.125, 0.125, 0.125], ["In", "16d", 0.5, 0.5, 0.5], ["S", "32e", 0.263, 0.263, 0.263]]}}, "values": {"volume_Å3_per_atom": 23.32, "density_g_per_cm3": 5.68, "formation_energy_eV_per_atom": -0.537, "band_gap_eV": 0.87, "least_direct_gap_eV": 1.12, "magnetic_order": "none"}, "measured": ["Measured at an unlisted temperature: a = 10.812 Å (Hahn and Klingler, Zeitschrift für anorganische und allgemeine Chemie, 1950; COD 9012324). The relaxed volume is 3.3% larger. In the measured cell, the relaxed fractional coordinates put every atom within 0.06 Å of its measured place."], "notes_on_the_results": {"notes": ["Relaxed HgIn₂S₄: space group Fd-3m, 14 atoms in the primitive cell, 23.32 Å³ per atom, 5.68 g/cm³", "Neighbours: Hg has 4 S at 2.56 Å [HgS₄ tetrahedron]. In has 6 S at 2.63 Å [InS₆ octahedron, angles 85 to 95°]. S has 1 Hg at 2.56 Å and 3 In at 2.63 Å. The shortest In–In distance is 3.86 Å.", "Formation energy: −0.537 eV per atom, from solid Hg (space group R-3m), tetragonal In (space group I4/mmm) and orthorhombic S₈ (space group Fddd).", "Magnetism: no moments survive from a start with parallel spins.", "Band gap (MS2): 0.87 eV, indirect, from a point near k = (0.56, 0.56, 0) to Γ. The least direct gap is 1.12 eV, at Γ. Here k is in the reciprocal axes of the conventional cell."]}, "run_times": {"this_calculation": ["VASP, MS2 single point, 2 runs (14 atoms): 4.0 min (16 k-points, spin-polarised, light settings) and 4.2 min (4×4×4 k-mesh) on 4 vCPUs (AMD EPYC).", "The learned potential PET-OMat, finite-difference Hessian to precondition DFT's relaxation (14 atoms): 10 s on 4 vCPUs (AMD EPYC).", "VASP, MS2 relaxation (14 atoms, 3×3×3 k-mesh, 3 steps): 3.6 min on 16 vCPUs (AMD EPYC).", "VASP, MS2 single point with band energies (14 atoms, 4×4×4 k-mesh, bands at 42 k-points): 5.1 min on 16 vCPUs (AMD EPYC).", "Together these used 2.9 vCPU-hours."]}}